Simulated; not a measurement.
{"formula": "CuAuSi2", "space_group": "P2/m", "property": "orbital make-up of the electronic states", "method": {"name": "r²SCAN, with Löwdin's projections of the states", "program": "our DFT code", "known_error": "In our tests on 61 crystals, our DFT code and VASP agreed within 0.05 eV on a centre and 1 point on a share nine times in ten, but another choice of orbitals often changes a share by 10 to 60% of itself, and typically moves a centre by 0.1 eV, or by 0.3 for an early metal's d and 0.7 for a metal's p."}, "notes": ["Our DFT code projects the states on free atoms' orbitals, made orthogonal by Löwdin's method, and our own script averages over energy, so counts and shares are approximate.", "A shell's centre is the mean energy of the middle 80% of its filled states, over all its element's atoms, and its marks are the means around their 10% and 90% points. Its count includes its share of the bonds, so a formally empty shell has one too.", "Energies are from the Fermi level, and states are counted down to −12 eV, or −17 for Si 3p. A shell may have gaps between its marks, so its centre is a mean and needn't be a level. Weight in a distant band can pull a mark far out, and the centre too.", "Densities of states are of both spins, and are converged to about 5%, except beside narrow peaks and in dips. Those at the Fermi level are averaged over about 0.1 eV, so beside a steep edge they take in its tail.", "These states are calculated without spin–orbit coupling, which would split Au 5d."], "caution": "Some of these results are doubtful; see the notes after them.", "structure": {"cell": {"a": 3.913, "b": 4.099, "c": 4.448, "beta": 105.36}, "sites": [["Cu", "1a", 0, 0, 0], ["Au", "1g", 0.5, 0, 0.5], ["Si", "2n", 0.313, 0.5, 0.1676]], "relaxed_in": "r²SCAN", "starting_structure": "a calculated one from the Alexandria database"}, "values": {"filled_shells": {"Cu 3d": {"electrons_per_atom": 9.7, "centre_eV": -3.67, "lower_mark_eV": -5.3, "upper_mark_eV": -2.7}, "Au 5d": {"electrons_per_atom": 9.6, "centre_eV": -5.7, "lower_mark_eV": -7.5, "upper_mark_eV": -3.7}, "Si 3p": {"electrons_per_atom": 3.0, "centre_eV": -4.42, "lower_mark_eV": -8.7, "upper_mark_eV": -1.4}}, "states_at_the_fermi_level_per_eV_per_atom": 0.13, "mean_states_per_eV_per_atom_in_ranges_from_the_fermi_level": {"−1.5 to 0 eV": 0.19, "−0.3 to 0 eV": 0.13, "0 to 0.3 eV": 0.13, "0 to 1.5 eV": 0.28}, "shares_at_the_fermi_level_percent": {"Si 3p": 45, "Cu 3d": 9, "Au 5d": 6, "the rest": 41}, "states_at_the_fermi_level_per_eV_per_atom_of_its_element": {"Cu 3d": 0.046, "Au 5d": 0.029, "Si 3p": 0.12}}, "ground_state": {"method": "r²SCAN", "program": "our DFT code", "energy_above_hull_meV_per_atom": 48, "magnetic_order": "none"}, "notes_on_the_results": {"notes": ["Within 1.5 eV of the Fermi level the density of states, per eV and atom and averaged over about 0.1 eV, is highest (0.44) at +1.40 eV. Within 1.5 eV of the Fermi level it is lowest (0.13) at +0.05 eV.", "The rest of the states lies in shells that aren't named, such as most elements' outer s, or in no orbital, as between the atoms. At the Fermi level it is so large that the named shells are a poor description. Most metals' empty p shells aren't projected on, so their neighbours' counts and shares take in part of that weight."]}, "run_times": {"this_property": ["Our DFT code, r²SCAN single point with density of states (4 atoms, 720 k-points, 4,080-point k-mesh for the density of states): 13 s on 16 vCPUs (AMD EPYC)."]}}